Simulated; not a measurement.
{"formula": "C7H6BrN3O", "space_group": "P-1", "property": "effective masses", "method": {"name": "r²SCAN+rVV10 without spin–orbit coupling or phonons, as the bare bands' conductivity masses, averaged over each edge's carriers at 300 K", "program": "The DFT code and BoltzTraP2 26.3.1", "known_error": "We have no test on crystals of molecules or on bands as narrow as its electrons', whose masses depend strongly on the functional, and whose real carriers often hop as small polarons."}, "notes": ["A carrier's mass is the harmonic mean over directions.", "The distance to the next band is the least at one k-point, among the states within 0.1 eV of the edge.", "Coordinates of k are in the reciprocal axes of the conventional cell.", "The remaining notes are on the crystal's structure and ground state.", "In a crystal of molecules, the gap in r²SCAN+rVV10 was typically 35 to 45% narrower than by G₀W₀ in our tests."], "structure": {"cell": {"a": 4.322, "b": 9.426, "c": 10.265, "alpha": 115.71, "beta": 95.29, "gamma": 90.12}, "sites": [["C", "2i", 0.0424, 0.3838, 0.1599], ["C", "2i", 0.0472, 0.4867, 0.7175], ["C", "2i", 0.0819, 0.8061, 0.3976], ["C", "2i", 0.0697, 0.7654, 0.8706], ["C", "2i", 0.2637, 0.7727, 0.772], ["C", "2i", 0.2785, 0.6031, 0.1742], ["C", "2i", 0.3433, 0.6383, 0.6543], ["H", "2i", 0.0098, 0.8689, 0.9636], ["H", "2i", -0.0309, 0.8022, 0.4867], ["H", "2i", 0.0526, 0.1254, 0.6483], ["H", "2i", 0.3157, 0.8602, 0.4378], ["H", "2i", 0.3531, 0.3813, 0.0041], ["H", "2i", 0.4988, 0.646, 0.5801], ["O", "2i", 0.4418, 0.6941, 0.1489], ["N", "2i", 0.1007, 0.6461, 0.2888], ["N", "2i", 0.2398, 0.4423, 0.0954], ["N", "2i", 0.2365, 0.4928, 0.6268], ["Br", "2i", 0.4242, 0.9721, 0.7981]], "relaxed_in": "r²SCAN+rVV10", "starting_structure": "a measured one from the Crystallography Open Database"}, "values": {"electron_mass_mₑ": 3.6, "electron_masses_by_direction_mₑ": {"at 18° from [10−1]": 2.1, "at 32° from [101]": 4.3, "at 18° from [1−10]": 9.1}, "electron_density_of_states_mass_mₑ": 4.6, "effective_density_of_conduction_states_at_300_K_per_cm3": 2.5e+20, "conduction_bottom_at": "zone-boundary point k = (0.5, 0, 0)", "distance_to_the_next_conduction_band_eV": 0.11, "hole_mass_mₑ": 2.3, "hole_masses_by_direction_mₑ": {"at 22° from a": 1.5, "at 15° from [1−10]": 2.1, "at 15° from the normal to the ab plane": 7.2}, "hole_density_of_states_mass_mₑ": 2.5, "effective_density_of_valence_states_at_300_K_per_cm3": 9.7e+19, "valence_top_at": "zone-boundary point k = (0.5, 0, −0.5)", "distance_to_the_next_valence_band_eV": 0.0}, "ground_state": {"method": "r²SCAN+rVV10", "program": "dft", "energy_above_hull_meV_per_atom": 230, "magnetic_order": "none"}, "notes_on_the_results": {"notes": ["The remaining notes are on the crystal's structure and ground state.", "Its volume ends 6% smaller than in the measured structure from which it began. The calculation leaves out thermal and zero-point expansion."]}, "run_times": {"this_property": ["r²SCAN+rVV10 single point with band energies, 6 runs (36 atoms, 36 k-points): from 9 s (bands at 1 k-point) to 27 s (bands at 320 k-points) on 16 vCPUs (AMD EPYC), summing to 1.7 min.", "BoltzTraP2, band interpolation and Boltzmann transport (36 atoms, 4 bands, 597 irreducible k-points): 8 s on 4 vCPUs (Intel Xeon).", "Together these used 28 vCPU-minutes."]}}